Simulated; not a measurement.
{"formula": "NaTi2Cl7", "space_group": "P2_1/m", "property": "electric field gradients and quadrupole couplings", "method": {"name": "r²SCAN+U+rVV10 (U = 1.4 eV on Ti)", "program": "dft", "known_error": "In our tests on 74 crystals, none a known magnet or with a U, 83 quadrupole couplings lay typically 10% from the measured ones, but small ones can be far off, and in four salts with nearly degenerate d orbitals Fe's Mössbauer splittings were mostly 1.6 to 3 times too large."}, "notes": ["The gradients are for atoms at rest. Vzz is the tensor's principal value of largest size. A coupling is the size of eQVzz/h, for the isotope's tabulated quadrupole moment Q (Stone, IAEA, INDC(NDS)-0833, 2021). A site's number counts its element's sites in the structure's order.", "The gradients are those of the magnetic state, whose order, uneven filling of the orbitals or slight distortion can give a site a gradient or an asymmetry that the structure's symmetry forbids. Where it makes a site's atoms differ, the largest is given. An NQR line leaves out the hyperfine field of that order, which would split it.", "The remaining notes are on the crystal's structure and ground state.", "In our tests on five chlorides and bromides, the gap in r²SCAN with a U was up to 1.5 eV too narrow.", "r²SCAN+U+rVV10 can choose the wrong magnetic order, or give one to a crystal that really has none.", "A U can give moments to a compound with one d electron that really has none, as it does the metal SrVO₃, and VO₂, whose ions really pair."], "caution": "The crystal's structure or ground state is in some doubt; see the notes after the results.", "structure": {"cell": {"a": 6.334, "b": 11.425, "c": 7.046, "beta": 95.37}, "sites": [["Na", "2e", -0.101, 0.25, -0.0552], ["Ti", "4f", 0.3938, 0.1062, 0.347], ["Cl", "2e", 0.0927, 0.25, 0.3386], ["Cl", "2e", 0.5192, 0.25, 0.115], ["Cl", "2e", 0.558, 0.25, 0.5813], ["Cl", "4f", 0.2359, 0.5134, 0.1173], ["Cl", "4f", 0.2725, 0.0005, 0.6149]], "relaxed_in": "r²SCAN+U+rVV10 (U = 1.4 eV on Ti)", "starting_structure": "a guess, made by putting other elements into another crystal's structure, and relaxing or resizing it with learned potentials"}, "values": {"sites": {"Na": {"Vzz_1e21_V_per_m2": -0.27, "asymmetry": 0.72, "isotope": "23Na", "quadrupole_coupling_size_MHz": 0.672, "highest_NQR_line_MHz": 0.364}, "Ti": {"Vzz_1e21_V_per_m2": 5.9, "asymmetry": 0.04, "isotope": "49Ti", "quadrupole_coupling_size_MHz": 35.2, "highest_NQR_line_MHz": 7.54}, "Cl1": {"Vzz_1e21_V_per_m2": -6.72, "asymmetry": 0.23, "Vzz_axis": "at 81° to its shortest bond (to Ti)", "isotope": "35Cl", "quadrupole_coupling_size_MHz": 13.3, "highest_NQR_line_MHz": 6.7}, "Cl2": {"Vzz_1e21_V_per_m2": -7.47, "asymmetry": 0.26, "Vzz_axis": "at 89° to its shortest bond (to Ti)", "isotope": "35Cl", "quadrupole_coupling_size_MHz": 14.7, "highest_NQR_line_MHz": 7.46}, "Cl3": {"Vzz_1e21_V_per_m2": -8.87, "asymmetry": 0.38, "Vzz_axis": "at 89° to its shortest bond (to Ti)", "isotope": "35Cl", "quadrupole_coupling_size_MHz": 17.5, "highest_NQR_line_MHz": 8.98}, "Cl4": {"Vzz_1e21_V_per_m2": 6.82, "asymmetry": 0.18, "Vzz_axis": "towards a neighbouring Ti", "isotope": "35Cl", "quadrupole_coupling_size_MHz": 13.5, "highest_NQR_line_MHz": 6.77}, "Cl5": {"Vzz_1e21_V_per_m2": -6.93, "asymmetry": 0.19, "Vzz_axis": "at 90° to its shortest bond (to Ti)", "isotope": "35Cl", "quadrupole_coupling_size_MHz": 13.7, "highest_NQR_line_MHz": 6.89}}}, "ground_state": {"method": "r²SCAN+U+rVV10", "program": "dft", "energy_above_hull_meV_per_atom": 48, "magnetic_order": "antiferromagnetic"}, "notes_on_the_results": {"notes": ["By Löwdin's projections, Cl2's p orbital along the axis of Vzz holds 1.93 electrons, and the two across it 1.80 each on average; Cl3's p orbital along the axis of Vzz holds 1.92 electrons, and the two across it 1.79 each on average; Cl5's p orbital along the axis of Vzz holds 1.89 electrons, and the two across it 1.78 each on average. These counts move charge from anions to cations, so they compare only between sites with like neighbours, and to about 0.03 electron. In our tests an imbalance of under 0.2 electron followed the gradient poorly.", "The remaining notes are on the crystal's structure and ground state.", "The crystal's relaxation moved far from the starting structure.", "The crystal's strongest bonds, judged by their lengths, formed layers before its relaxation, and now form a three-dimensional network.", "The electrons with a U may settle in several states, and this is the lowest that a search found in this cell."]}, "run_times": {"this_property": ["r²SCAN+U+rVV10 single point with electric field gradients (20 atoms, 90 k-points, spin-polarised): 1.7 min on 16 vCPUs (Intel Xeon).", "r²SCAN+U+rVV10 single point (20 atoms, 90 k-points, spin-polarised): 49 s on 16 vCPUs (AMD EPYC).", "Together these used 40 vCPU-minutes."]}}